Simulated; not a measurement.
{"material": "amorphous SiO₂/largely crystalline HfO₂ with an oxide layer of 50% Ga and 50% In", "family": "dipole layers between amorphous silica and largely crystalline hafnia", "design": {"dopant": "Ga", "codopant": "In", "share": 50}, "added_cations_1e14_per_cm2": {"Ga": 3.63, "In": 3.63}, "method": "Learned potentials made this structure. NEP89 quenched the two films, and PET-MAD relaxed them, and then, with every mass set to 25 u, melted the middle of the stack at 5000 K, held it at 3200 K for 4.5 ps, cooled it to 1400 K in 9 ps and then to 100 K, and relaxed it. r²SCAN at 500 eV (PAW, Γ point, dipole correction) then relaxed it for up to 12 steps, towards 0.12 eV/Å. Atoms tagged 0 stayed where the potentials put them, and those tagged 2 moved as one body. The undoped stacks' and crystalline oxides' values were calculated beforehand in the DFT code, with the same PAW files. A threshold shift is the vacuum step of a blank, which is the same stack with a layer of HfO₂, less this stack's.", "check_against_measurements": "This method missed its check: for six elements, differences between mean shifts were 0.32 V off, where 0.25 was allowed and predicting no change gives 0.44. That supports a large change's direction, and not its size. The other quantities are unchecked. No measured shift was compared for Ga. No measured shift was compared for In.", "limits": "There is no silicon channel, gate metal or fixed charge, and the layer was put at the interface by hand. The potentials have no explicit long-range electrostatics. PET-MAD's energies favour large dipoles more than r²SCAN's do, so it probably exaggerates differences between layers. The slab's free faces can set its gap. The melt's height is fixed by an assumed volume for each oxide, which the added thickness mostly repeats.", "note": "This is one small glass. Its step scatters from glass to glass by 0.6 to 1.2 V, depending on the layer, so only the mean of many is a prediction. A state's shares are as the DFT code divides it among the atoms, and another division would give other shares.", "zero_of_the_shifts": "The blank only adds HfO₂ to HfO₂, which should shift nothing, yet its vacuum step lies 0.26 ± 0.05 V from that of the stack with no layer, for an unknown cause. So the zero of these shifts is unsure by about that much, and those from the blank were mostly more negative than the measured ones. This layer's mean shift is negative from the blank and positive from the stack with no layer, so the calculation doesn't show which way it moves a threshold.", "threshold_shift_of_all_cells_V": {"mean": -0.091, "standard_error": 0.069, "cells": 128, "mean_from_the_stack_with_no_layer": 0.173}, "r2SCAN": {"vacuum_step_hafnia_less_silica_eV": -1.486, "slab_gap_eV": 3.703, "highest_filled_state_shares": {"O": 0.95, "Si": 0.0, "Hf": 0.05, "In": 0.0, "Ga": 0.0}, "lowest_empty_state_shares": {"O": 0.57, "Si": 0.02, "Hf": 0.11, "In": 0.24, "Ga": 0.06}, "threshold_shift_V": -0.21, "largest_force_left_eV_per_angstrom": 0.101, "dopants": {"Ga": {"effective_coordination_number": 4.01, "oxygen_bond_angstrom": 1.866, "share_of_its_oxygens_on_Si": 0.24, "share_of_its_oxygens_on_Hf": 0.71}, "In": {"effective_coordination_number": 4.6, "oxygen_bond_angstrom": 2.114, "share_of_its_oxygens_on_Si": 0.29, "share_of_its_oxygens_on_Hf": 0.76}}, "Si_O_Si_bridges": 44, "oxygens_on_one_Si": 8, "O_O_bonds": 0}, "structure_from_the_learned_potentials": {"cell_angstrom": [10.5, 10.5, 29.0], "elements": "O O O O O Si Si O O O O O O O Si O O Si O O O Si Si Si Si O O Si O O O Si O Si O O O O O O O Si O O O Si O Si O O Si Si O O Si O Si O O Si Si O O O Si O Si O O Si O Si O O O O Hf Hf O Hf Hf O O O O O O O O Hf O O Hf Hf O Hf O Hf Hf O O O Hf O Hf Hf O Hf O Hf O O O O Hf O Hf Hf O Hf O Hf O Hf O O O O O O O O O O O O O O O Hf Hf Hf O O O O In O O In O O In In O O O Ga O Ga Ga O Ga O", "tags": "00010000110000011110000101110100111110010010011010111110110100111001111021121221221111122221212221111121122211212212122211121112221211222121211211111111111111111111", "positions_angstrom": [[8.595, 2.858, 5.337], [7.49, 2.323, 7.647], [4.572, 2.184, 7.931], [4.7, 3.668, 12.077], [8.938, 7.068, 8.588], [7.246, 3.088, 6.238], [4.482, 1.883, 6.342], [7.182, 4.684, 6.52], [7.933, 2.874, 11.765], [4.711, 0.073, 9.596], [0.291, 10.341, 8.001], [3.583, 8.041, 5.885], [9.866, 8.601, 6.295], [5.073, 6.066, 6.449], [10.054, 2.414, 5.939], [9.985, 4.503, 11.744], [2.065, 3.45, 12.072], [4.73, 1.684, 9.46], [3.446, 2.193, 10.283], [5.875, 2.416, 5.658], [7.478, 7.368, 6.486], [3.532, 6.531, 6.489], [8.811, 2.454, 8.569], [4.422, 7.999, 11.956], [6.568, 6.095, 7.023], [8.837, 3.76, 9.472], [2.323, 10.022, 10.721], [2.002, 0.916, 14.948], [2.935, 6.519, 8.009], [3.409, 4.76, 10.02], [10.207, 0.818, 5.601], [3.209, 9.513, 6.472], [1.785, 10.307, 16.103], [9.842, 8.561, 11.707], [0.621, 8.981, 12.625], [2.068, 0.402, 13.385], [9.041, 1.157, 9.477], [2.65, 5.409, 5.675], [6.499, 6.269, 8.644], [6.07, 2.169, 10.207], [4.184, 0.282, 6.097], [2.167, 3.931, 6.216], [1.095, 5.695, 9.906], [8.343, 9.506, 8.114], [10.048, 2.59, 7.549], [7.684, 6.723, 9.655], [0.793, 2.035, 15.062], [9.527, 10.202, 9.011], [7.768, 5.569, 10.803], [0.786, 3.398, 5.513], [3.386, 3.567, 11.144], [2.038, 9.733, 12.295], [9.925, 9.413, 10.349], [4.062, 8.18, 10.375], [0.493, 5.74, 11.43], [2.064, 4.099, 7.85], [3.505, 9.515, 9.643], [3.09, 8.572, 12.794], [1.741, 9.798, 5.877], [8.575, 4.157, 11.016], [8.673, 8.107, 7.319], [3.147, 9.31, 8.075], [9.998, 7.022, 11.362], [4.538, 6.494, 12.335], [7.142, 9.146, 11.64], [3.262, 2.797, 5.811], [2.335, 5.307, 8.921], [7.254, 8.108, 10.39], [7.328, 0.182, 11.23], [6.807, 1.697, 11.596], [8.476, 8.803, 12.552], [0.245, 10.005, 6.411], [3.996, 2.825, 23.597], [4.614, 4.006, 17.632], [3.171, 7.088, 15.186], [1.554, 2.824, 23.657], [8.999, 1.188, 19.481], [2.703, 4.573, 23.232], [9.203, 8.073, 21.643], [1.255, 10.179, 18.081], [0.115, 6.323, 22.133], [9.244, 9.828, 23.593], [5.144, 6.284, 20.063], [5.279, 1.017, 17.923], [10.176, 4.338, 17.909], [5.172, 9.797, 20.033], [4.136, 4.395, 14.544], [9.243, 2.828, 23.595], [6.802, 2.825, 23.65], [2.702, 1.073, 23.231], [6.483, 1.076, 21.832], [6.879, 4.676, 13.636], [7.949, 4.575, 23.224], [3.972, 4.671, 19.422], [1.554, 9.822, 23.656], [0.117, 2.825, 22.127], [9.206, 1.082, 21.639], [6.356, 2.878, 18.04], [4.027, 0.913, 19.498], [0.104, 9.996, 19.934], [5.559, 8.18, 17.965], [7.297, 4.711, 18.101], [2.702, 8.072, 23.233], [1.497, 5.98, 12.697], [10.277, 5.181, 16.088], [5.365, 6.326, 22.123], [6.479, 4.576, 21.833], [7.95, 8.074, 23.225], [7.913, 1.337, 17.568], [6.961, 6.764, 17.415], [3.955, 1.076, 21.645], [10.315, 6.326, 20.027], [6.803, 6.326, 23.648], [3.996, 9.828, 23.602], [9.467, 8.153, 19.519], [3.954, 8.079, 21.646], [4.213, 7.978, 19.388], [7.952, 1.076, 23.222], [1.231, 1.074, 21.841], [0.118, 9.823, 22.126], [10.307, 2.813, 20.043], [8.898, 4.749, 19.485], [4.98, 2.788, 19.894], [5.365, 2.825, 22.124], [5.777, 5.887, 16.056], [3.32, 1.882, 15.019], [6.633, 2.976, 15.937], [1.229, 4.576, 21.846], [1.556, 6.323, 23.663], [3.998, 6.326, 23.599], [3.45, 6.425, 18.186], [6.804, 9.826, 23.651], [8.112, 9.816, 19.426], [2.886, 9.484, 18.936], [9.2, 4.581, 21.64], [3.952, 4.579, 21.643], [9.244, 6.324, 23.604], [7.798, 2.824, 19.634], [1.231, 8.07, 21.844], [3.778, 5.605, 16.294], [5.364, 9.826, 22.127], [9.366, 1.756, 16.055], [10.454, 8.594, 17.739], [6.481, 8.076, 21.834], [10.42, 1.41, 17.811], [0.217, 7.09, 15.062], [9.527, 8.622, 15.761], [2.251, 1.468, 18.73], [8.434, 6.098, 16.081], [2.146, 3.614, 14.066], [8.047, 6.777, 19.149], [9.27, 0.067, 15.214], [6.686, 9.97, 17.909], [5.232, 2.526, 14.412], [2.157, 4.223, 19.216], [1.729, 4.767, 15.76], [6.045, 1.418, 12.982], [5.236, 5.087, 13.095], [5.723, 8.875, 12.37], [1.047, 2.945, 18.695], [7.321, 4.664, 15.362], [9.208, 3.711, 15.309], [1.812, 7.157, 14.047], [7.717, 8.556, 16.723]]}, "structure_after_r2SCAN": {"cell_angstrom": [10.5, 10.5, 29.0], "elements": "O O O O O Si Si O O O O O O O Si O O Si O O O Si Si Si Si O O Si O O O Si O Si O O O O O O O Si O O O Si O Si O O Si Si O O Si O Si O O Si Si O O O Si O Si O O Si O Si O O O O Hf Hf O Hf Hf O O O O O O O O Hf O O Hf Hf O Hf O Hf Hf O O O Hf O Hf Hf O Hf O Hf O O O O Hf O Hf Hf O Hf O Hf O Hf O O O O O O O O O O O O O O O Hf Hf Hf O O O O In O O In O O In In O O O Ga O Ga Ga O Ga O", "tags": "00010000110000011110000101110100111110010010011010111110110100111001111021121221221111122221212221111121122211212212122211121112221211222121211211111111111111111111", "positions_angstrom": [[8.595, 2.858, 5.337], [7.49, 2.323, 7.647], [4.572, 2.184, 7.931], [4.89, 3.828, 11.963], [8.938, 7.068, 8.588], [7.246, 3.088, 6.238], [4.482, 1.883, 6.342], [7.182, 4.684, 6.52], [8.031, 2.905, 11.783], [4.814, 0.092, 9.544], [0.291, 10.341, 8.001], [3.583, 8.041, 5.885], [9.866, 8.601, 6.295], [5.073, 6.066, 6.449], [10.054, 2.414, 5.939], [10.066, 4.55, 11.748], [2.215, 3.66, 11.95], [4.843, 1.704, 9.445], [3.607, 2.219, 10.33], [5.875, 2.416, 5.658], [7.478, 7.368, 6.486], [3.532, 6.531, 6.489], [8.811, 2.454, 8.569], [4.426, 8.108, 11.897], [6.568, 6.095, 7.023], [8.879, 3.756, 9.482], [2.352, 10.147, 10.57], [2.19, 1.287, 14.657], [2.935, 6.519, 8.009], [3.53, 4.791, 9.894], [10.207, 0.818, 5.601], [3.209, 9.513, 6.472], [1.914, 10.654, 15.765], [9.905, 8.644, 11.732], [0.607, 9.363, 12.566], [2.279, 0.718, 13.12], [9.045, 1.156, 9.479], [2.65, 5.409, 5.675], [6.499, 6.269, 8.644], [6.208, 2.178, 10.161], [4.184, 0.282, 6.097], [2.167, 3.931, 6.216], [1.173, 5.732, 9.965], [8.343, 9.506, 8.114], [10.048, 2.59, 7.549], [7.689, 6.744, 9.636], [1.022, 2.445, 14.755], [9.527, 10.202, 9.011], [7.868, 5.609, 10.768], [0.786, 3.398, 5.513], [3.552, 3.661, 11.062], [2.051, 9.985, 12.146], [9.908, 9.368, 10.309], [4.11, 8.26, 10.323], [0.613, 5.761, 11.502], [2.064, 4.099, 7.85], [3.565, 9.587, 9.586], [3.038, 8.734, 12.637], [1.741, 9.798, 5.877], [8.658, 4.197, 11.022], [8.673, 8.107, 7.319], [3.147, 9.31, 8.075], [10.208, 7.11, 11.514], [4.389, 6.602, 12.302], [7.184, 9.154, 11.65], [3.262, 2.797, 5.811], [2.335, 5.307, 8.921], [7.252, 8.111, 10.404], [7.382, 0.191, 11.257], [6.906, 1.73, 11.581], [8.514, 8.805, 12.563], [0.245, 10.005, 6.411], [4.356, 3.382, 23.228], [4.97, 4.517, 17.345], [3.503, 7.535, 14.973], [1.914, 3.381, 23.288], [9.338, 1.731, 19.145], [3.064, 5.13, 22.863], [9.564, 8.63, 21.274], [1.554, 10.701, 17.778], [0.475, 6.88, 21.764], [9.604, 10.385, 23.224], [5.513, 6.836, 19.696], [5.587, 1.557, 17.545], [10.476, 4.865, 17.574], [5.527, 10.346, 19.65], [4.42, 4.691, 14.391], [9.604, 3.384, 23.227], [7.162, 3.382, 23.281], [3.062, 1.63, 22.862], [6.843, 1.633, 21.463], [7.164, 5.171, 13.304], [8.31, 5.132, 22.855], [4.294, 5.208, 19.11], [1.914, 10.378, 23.287], [0.477, 3.382, 21.758], [9.566, 1.638, 21.27], [6.706, 3.406, 17.762], [4.347, 1.442, 19.121], [0.439, 10.541, 19.584], [5.862, 8.703, 17.586], [7.641, 5.225, 17.742], [3.063, 8.629, 22.864], [1.584, 6.003, 12.821], [10.558, 5.684, 15.752], [5.725, 6.882, 21.754], [6.839, 5.133, 21.464], [8.31, 8.631, 22.856], [8.214, 1.85, 17.284], [7.275, 7.272, 17.07], [4.316, 1.633, 21.276], [10.656, 6.878, 19.66], [7.163, 6.883, 23.28], [4.356, 10.385, 23.234], [9.76, 8.691, 19.154], [4.314, 8.636, 21.277], [4.537, 8.509, 19.025], [8.313, 1.633, 22.854], [1.592, 1.631, 21.472], [0.478, 10.38, 21.757], [10.672, 3.339, 19.678], [9.234, 5.306, 19.144], [5.334, 3.314, 19.552], [5.726, 3.382, 21.755], [6.081, 6.358, 15.73], [3.522, 2.195, 14.824], [6.992, 3.438, 15.628], [1.59, 5.133, 21.477], [1.916, 6.88, 23.295], [4.359, 6.882, 23.231], [3.759, 6.926, 17.898], [7.164, 10.383, 23.282], [8.441, 10.358, 19.107], [3.22, 10.034, 18.599], [9.561, 5.138, 21.272], [4.312, 5.136, 21.274], [9.604, 6.881, 23.236], [8.145, 3.374, 19.325], [1.591, 8.626, 21.475], [4.091, 6.033, 16.038], [5.725, 10.383, 21.758], [9.585, 2.264, 15.701], [10.775, 9.106, 17.421], [6.841, 8.633, 21.465], [10.713, 1.929, 17.445], [0.53, 7.574, 14.856], [9.875, 9.174, 15.445], [2.576, 1.994, 18.323], [8.718, 6.606, 15.726], [2.381, 4.027, 13.918], [8.364, 7.289, 18.81], [9.454, 0.578, 14.868], [7.003, 10.486, 17.59], [5.442, 2.794, 14.332], [2.499, 4.71, 18.86], [2.041, 5.217, 15.607], [6.116, 1.523, 12.962], [5.458, 5.315, 12.866], [5.749, 8.909, 12.376], [1.368, 3.474, 18.285], [7.593, 5.166, 15.036], [9.517, 4.212, 14.965], [2.11, 7.442, 13.892], [8.087, 9.059, 16.458]]}, "run_times": ["melt and quench of 2 cells with the learned potential PET-MAD, 64 runs (164 atoms): 2,065 to 4,685 s each on 4 vCPUs (AMD EPYC, Intel Xeon).", "r²SCAN relaxation, 128 runs (164 atoms): 97 to 764 s each on 16 vCPUs (AMD EPYC, Intel Xeon).", "HSE06 single point, 4 runs (164 atoms): 404 to 773 s each on 16 vCPUs (AMD EPYC, Intel Xeon)."]}